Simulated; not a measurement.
{"formula": "Ca6Ag5Au", "space_group": "Cmmm", "property": "Mössbauer parameters", "of": {"nucleus": "197Au"}, "method": {"name": "r²SCAN", "program": "dft", "known_error": "In our tests on ten salts, and no alloy, its splittings missed the measured ones by 0.4 mm/s on average, and by as much where they were small."}, "notes": ["The parameters are for atoms at rest. They are calculated with harder PAW data than usual. Velocities are for the γ ray of 77.3 keV.", "Spin–orbit coupling is left out, which can move the gradients at and beside Au. In our tests it moved some heavy elements' by next to nothing, and Bi's in Bi₂Se₃ by over half.", "The line was fitted to shifts from −1.47 to +2.45 mm/s, so one outside that range may be further off."], "caution": "Some of these results are doubtful; see the notes after them.", "values": {"sites": {"Au": {"isomer_shift_mm_per_s": null, "quadrupole_splitting_mm_per_s": null}}}, "structure": {"cell": {"a": 5.199, "b": 15.61, "c": 7.307}, "sites": [["Ca", "4k", 0, 0, 0.2558], ["Ca", "8n", 0, 0.3362, 0.2522], ["Ag", "2b", 0.5, 0, 0], ["Ag", "4i", 0, 0.1672, 0], ["Ag", "4j", 0, 0.1718, 0.5], ["Au", "2c", 0.5, 0, 0.5]], "relaxed_in": "r²SCAN", "starting_structure": "a calculated one from the Alexandria database"}, "ground_state": {"method": "r²SCAN", "program": "dft", "energy_above_hull_meV_per_atom": 28, "magnetic_order": "none"}, "notes_on_the_results": {"notes": ["At Au the isomer shift comes out as +6.43 mm/s.", "At Au the quadrupole splitting comes out as 0.15 mm/s in size. That isn't given as a value, since a coarser mesh of k-points changes it by 0.17 mm/s.", "The isomer shift is against a source in Pt, from the density at the nucleus by a straight line that is fitted to the measured shifts of 12 sites. It misses those by nearly a fifth of their range, so the shift isn't given as a value."]}, "run_times": {"this_property": ["r²SCAN single point with electric field gradients, 2 runs (12 atoms, 800 eV cutoff): 27 s (320 k-points) and 50 s (576 k-points) on 16 vCPUs (AMD EPYC)."]}}